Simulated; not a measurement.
{"formula": "SrAg2Si2", "space_group": "P4/nmm", "property": "plasma frequency and Fermi velocity", "method": {"name": "r²SCAN", "program": "The DFT code and BoltzTraP2 26.3.1", "known_error": "In our tests on 28 metals, its plasma frequencies missed the measured ones by 13% in the median and were mostly too high, most of all in the magnets Fe and FeSn, at 1.7 and 2.6 times the measured."}, "notes": ["BoltzTraP2 interpolated the bands from 252 irreducible k-points. The sums over the Fermi surface are at 300 K, without spin–orbit coupling. The plasma frequency is Drude's, unscreened. All electrons are taken to have one mean free path λ, which isn't calculated. Correlations that make electrons heavier are left out."], "caution": "The crystal's structure or ground state is in some doubt; see the notes after the results.", "values": {"plasma_frequency_eV": 5.29, "rms_fermi_velocity_1e5_m_per_s": 7.7, "resistivity_times_mean_free_path_1e-16_ohm_m2": 14.0, "lowest_plasma_frequency_eV": 4.43, "highest_plasma_frequency_eV": 5.67, "resistivity_times_mean_free_path_along_best_axis_1e-16_ohm_m2": 12.2, "resistivity_times_mean_free_path_along_worst_axis_1e-16_ohm_m2": 20.0}, "structure": {"origin_choice": 2, "cell": {"a": 4.359, "c": 10.757}, "sites": [["Sr", "2c", 0.25, 0.25, 0.2497], ["Ag", "2a", 0.75, 0.25, 0], ["Ag", "2c", 0.25, 0.25, 0.6313], ["Si", "2b", 0.75, 0.25, 0.5], ["Si", "2c", 0.25, 0.25, 0.8675]], "relaxed_in": "r²SCAN", "starting_structure": "a guess, made by putting other elements into a known structure and scaling its cell"}, "ground_state": {"method": "r²SCAN", "program": "dft", "energy_above_hull_meV_per_atom": 144, "magnetic_order": "none"}, "notes_on_the_results": {"notes": ["The plasma frequency is 5.67 eV in the ab plane and 4.43 along c, with a root mean square of 5.29. On their own k-mesh, these sums have 0.37 states per eV and atom at the Fermi level.", "The resistivity times λ is 12.2 × 10⁻¹⁶ Ω m² in the ab plane and 20.0 along c, with a harmonic mean of 14.0.", "The remaining notes are on the crystal's structure and ground state.", "Another structure of this formula, a measured one (COD 7209362) in space group I4/mmm, lies 134 meV per atom below the crystal."]}, "run_times": {"this_property": ["r²SCAN single point with band energies (10 atoms, 256 k-points, bands at 50 k-points): 29 s on 4 vCPUs (Intel Xeon).", "r²SCAN single point with band energies, 4 runs (10 atoms, 256 k-points): from 5 s (bands at 105 k-points) to 8 s (bands at 320 k-points) on 16 vCPUs (AMD EPYC), summing to 27 s.", "BoltzTraP2, band interpolation and Boltzmann transport, 3 runs (10 atoms): from 7 s (5 bands, 105 irreducible k-points) to 8 s (5 bands, 252 irreducible k-points) on 4 vCPUs (Intel Xeon), summing to 23 s.", "Together these used 11 vCPU-minutes."]}}